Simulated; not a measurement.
{"formula": "Ag6Au5In", "space_group": "Immm", "property": "orbital make-up of the electronic states", "method": {"name": "r²SCAN, with Löwdin's projections of the states", "program": "our DFT code", "known_error": "In our tests on 61 crystals, our DFT code and VASP agreed within 0.05 eV on a centre and 1 point on a share nine times in ten, but another choice of orbitals often changes a share by 10 to 60% of itself, and typically moves a centre by 0.1 eV, or by 0.3 for an early metal's d and 0.7 for a metal's p."}, "notes": ["Our DFT code projects the states on free atoms' orbitals, made orthogonal by Löwdin's method, and our own script averages over energy, so counts and shares are approximate.", "A shell's centre is the mean energy of the middle 80% of its filled states, over all its element's atoms, and its marks are the means around their 10% and 90% points. Its count includes its share of the bonds, so a formally empty shell has one too.", "Energies are from the Fermi level, and states are counted down to −12 eV, or −17 for In 5s and In 5p. A shell may have gaps between its marks, so its centre is a mean and needn't be a level. Weight in a distant band can pull a mark far out, and the centre too.", "Densities of states are of both spins, and are converged to about 5%, except beside narrow peaks and in dips. Those at the Fermi level are averaged over about 0.1 eV, so beside a steep edge they take in its tail.", "These states are calculated without spin–orbit coupling, which would split Au 5d and In 5p."], "caution": "Some of these results are doubtful; see the notes after them.", "values": {"filled_shells": {"Ag 4d": {"electrons_per_atom": 9.9, "centre_eV": -4.79, "lower_mark_eV": -6.3, "upper_mark_eV": -3.2}, "Au 5d": {"electrons_per_atom": 9.8, "centre_eV": -4.41, "lower_mark_eV": -6.2, "upper_mark_eV": -2.8}, "In 5s": {"electrons_per_atom": 1.4, "centre_eV": -6.09, "lower_mark_eV": -8.8, "upper_mark_eV": -1.0}, "In 5p": {"electrons_per_atom": 2.5, "centre_eV": -3.73, "lower_mark_eV": -6.9, "upper_mark_eV": -0.5}}, "states_at_the_fermi_level_per_eV_per_atom": 0.26, "mean_states_per_eV_per_atom_in_ranges_from_the_fermi_level": {"−1.5 to 0 eV": 0.27, "−0.3 to 0 eV": 0.27, "0 to 0.3 eV": 0.26, "0 to 1.5 eV": 0.26}, "shares_at_the_fermi_level_percent": {"In 5p": 15, "Au 5d": 12, "Ag 4d": 9, "In 5s": 4, "the rest": 60}, "states_at_the_fermi_level_per_eV_per_atom_of_its_element": {"Ag 4d": 0.046, "Au 5d": 0.074, "In 5s": 0.13, "In 5p": 0.48}}, "structure": {"cell": {"a": 4.118, "b": 8.375, "c": 12.313}, "sites": [["Ag", "4g", 0, 0.2431, 0], ["Ag", "8l", 0, 0.2535, 0.3323], ["Au", "2b", 0, 0.5, 0.5], ["Au", "4i", 0, 0, 0.1684], ["Au", "4j", 0.5, 0, 0.3353], ["In", "2c", 0.5, 0.5, 0]], "relaxed_in": "r²SCAN", "starting_structure": "a calculated one from the Alexandria database"}, "ground_state": {"method": "r²SCAN", "program": "our DFT code", "energy_above_hull_meV_per_atom": 12, "magnetic_order": "none"}, "notes_on_the_results": {"notes": ["Within 1.5 eV of the Fermi level the density of states, per eV and atom and averaged over about 0.1 eV, is highest (0.29) at −1.25 eV. Within 1.5 eV of the Fermi level it is lowest (0.24) at −1.00 eV.", "The rest of the states lies in shells that aren't named, such as most elements' outer s, or in no orbital, as between the atoms. At the Fermi level it is so large that the named shells are a poor description. Most metals' empty p shells aren't projected on, so their neighbours' counts and shares take in part of that weight."]}, "run_times": {"this_property": ["Our DFT code, r²SCAN single point with density of states (12 atoms, 10×10×10 k-mesh, 18×18×18 k-mesh for the density of states): 1.7 min on 16 vCPUs (AMD EPYC)."]}}